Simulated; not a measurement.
{"formula": "Na2CoFeF8", "space_group": "Cmmm", "property": "refractive index and optical absorption", "method": {"name": "r²SCAN+U by independent particles, moved to HSE06's gap, without excitons, local fields, phonons or spin–orbit coupling", "program": "dft", "known_error": "We have no test on magnets, and in our tests on 54 other crystals with direct gaps over 1.2 eV, it missed the refractive index measured below the gap by 3% on average."}, "notes": ["In a magnet one shift for all transitions is crude, and those within an ion's own shell, which colour many such crystals, are missing.", "The onsets share the error of HSE06's gap. In our tests on 44 magnetic insulators of 3d metals, HSE06 missed the measured gap, mostly an edge of absorption, by 0.7 eV on average, and was usually too wide.", "Coordinates of k are in the reciprocal axes of the conventional cell.", "The remaining notes are on the crystal's structure and ground state.", "In our tests on five chlorides and bromides, the gap in r²SCAN with a U was up to 1.5 eV too narrow. We have tested no fluoride, whose gap may be several eV too narrow.", "r²SCAN+U can choose the wrong magnetic order, or give one to a crystal that really has none."], "caution": "The crystal's structure or ground state is in some doubt; see the notes after the results.", "structure": {"cell": {"a": 6.854, "b": 7.104, "c": 6.257}, "sites": [["Na", "4k", 0, 0, 0.2504], ["Co", "2b", 0.5, 0, 0], ["Fe", "2c", 0.5, 0, 0.5], ["F", "4g", 0.2354, 0, 0], ["F", "4h", 0.227, 0, 0.5], ["F", "8n", 0, 0.3234, 0.25]], "relaxed_in": "r²SCAN+U (U = 2.3 eV on Co and 2.5 eV on Fe)", "starting_structure": "a calculated one from the Alexandria database"}, "values": {"refractive_index_at_long_wavelengths": 1.5, "electronic_permittivity": 2.24, "refractive_index_at_589_nm": 1.52, "refractive_index_at_589_nm_by_polarisation": {"along a": 1.6, "along b": 1.44, "along c": 1.52}, "birefringence_at_long_wavelengths": 0.139, "birefringence_at_589_nm": 0.157, "abbe_number": 33, "onset_of_direct_absorption_at_1_per_μm_eV": 4.71, "onset_above_band_gap_eV": 1.09, "onset_of_direct_absorption_at_10_per_μm_eV": 5.02, "direct_absorption_at_589_nm_per_μm": 0, "efficiency_of_an_ideal_solar_cell_0.5_μm_thick_by_direct_absorption_percent": 0.1}, "ground_state": {"method": "r²SCAN+U", "program": "dft", "energy_above_hull_meV_per_atom": 24, "magnetic_order": "ferrimagnetic", "kind_of_order_is_decided_in_this_method": false}, "notes_on_the_results": {"notes": ["Every transition is moved up by 1.57 eV, which makes the least direct gap 3.65 eV, as in HSE06. The band gap in HSE06 is 3.62 eV, and without phonons nothing is absorbed between the two.", "The transition across r²SCAN+U's least direct gap, at the zone-boundary point k = (0.5, 0.5, 0), is forbidden or nearly so: its Kane energy 2|p|²/m is under 0.01 eV. No transition at that point up to 3.0 eV higher has a mean Kane energy of 1 eV.", "Direct absorption that is under 1 per μm, but can still matter in a thick piece, begins at the least direct gap of 3.65 eV.", "Some polarisation reaches 1 per μm at 4.57 eV, and at 4.72 eV all of them do, a spread of 0.15 eV. By axis, it is first reached at 4.57 eV along a, 4.72 eV along b and 4.72 eV along c. In between, the strongest absorption falls back to 0.54 per μm, at 4.64 eV.", "Up to 11 eV, the mean ε₂, smoothed by 0.1 eV, has 5 peaks, of which the lowest in energy and the most prominent are 1.5 at 5.4 eV, 1.6 at 6.7 eV, 2.0 at 7.8 eV and 1.1 at 9.2 eV.", "The remaining notes are on the crystal's structure and ground state.", "The magnetic order is undecided, since the lowest states are too close to rank with confidence.", "The gap depends on the order: in r²SCAN+U and on the same k-points, another state, with opposed spins and no net moment, has a gap that is 0.09 eV wider."]}, "run_times": {"this_property": ["HSE06 single point with band energies (12 atoms, 54 k-points, bands at 4 k-points, spin-polarised): 60 s on 16 vCPUs (Intel Xeon).", "r²SCAN+U single point with independent-particle optics (12 atoms, 256 k-points, 99 bands, k·p interpolation between the k-points, spin-polarised): 3.1 min on 4 vCPUs (Intel Xeon).", "r²SCAN+U single point with independent-particle optics (12 atoms, 256 k-points, 1 k-point for the optics, 28 empty bands, spin-polarised): 1.9 min on 4 vCPUs (Intel Xeon).", "Together these used 36 vCPU-minutes."]}}